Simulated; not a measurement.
{"step": "CH3OH* → CH3O* + H*", "covered_by": "O*, 15 in the cell, or 13.5 a nm²", "face": "Mo(321)", "about": "Part of a network of reactions for the thermal atomic layer deposition of Mo on itself. The slab was cut from the crystal at rev-vdW-DF2's lattice (a = 3.149 Å), and is 8.2 Å thick, with its lowest 45% of atoms held. It has narrow (110) terraces, between close-packed steps. In rev-vdW-DF2's tests of this slab with Cl, CO and an adatom, a finer k-mesh than the energies' moved an energy of adsorption by up to 0.02 eV (0.9%), a wider cell (where the site was the same) by 0.010 eV (0.5%), and more held layers by 0.007 eV (0.4%), where the percentages are of those energies' mean size.", "method": "Plane-wave PAW DFT in our DFT code. rev-vdW-DF2 made the structures and vibrations, from starts that learned potentials proposed, and r²SCAN+rVV10, optB88-vdW and RPBE are single points on those structures. optB88-vdW is close kin to rev-vdW-DF2, so their agreement shows little. RPBE has no dispersion, so it binds large fragments too weakly, to the slab and to each other. A star marks what is adsorbed. Energies are electronic, with no zero-point energy unless they say so. PET-MAD ran with D3 dispersion. The slab is Mo66, with its lowest 30 atoms held, in a cell of 1.11 nm² by 25 Å, with a dipole correction. Its k-mesh is 2×2 shifted for structures and 3×3 for energies, which are extrapolated from a Gaussian smearing of 0.2 eV. Each energy had a search for lower electronic states. rev-vdW-DF2's also tested for a magnet, and the other methods have spin only where it found one. In a bond or a structure the slab's atoms are marked (s) and the layer's (l), and z is from the slab's highest atom under the layer alone. Atoms count as bonded within 1.22 times the sum of their covalent radii plus 0.1 Å, and hollows of different stacking aren't told apart. Wavenumbers are with the slab held still, so by the reduced mass the stretch of a bond to one of its atoms is too low, by up to about half where that atom is much the lighter. The layer is held still too, so the stretch of a heavy atom's bond to one of its light atoms can be several times too low. The layer's copies are spectators, and whatever the equation names is added to them. Every structure has that same count, which stay whole on the slab but are arranged anew, and its energy is taken against the layer alone, as its own search arranged it, which needn't be the lowest way. What is added can squeeze the spectators into the rest of a small cell, which can cost more than on a wide face at this coverage. Only a metal atom that is added, bare or in a complex, may bond to spectators, and not if one of its ligands is their like. Any other bond to one counts as another species, and so as another step. Whether such a layer would form, or last at a process's temperature, isn't tested here. Each reactant and product is at its lowest found, in a cell of its own with the whole layer.", "the_layer_alone_in_rev-vdW-DF2": {"copies_by_their_bonds": {"O to 3 Mo": 7, "O to 4 Mo": 5, "O to 2 Mo": 3}}, "search": "The learned potential PET-MAD began 18 scans and 40 guesses with the bonds half made, tried tops in 64 further arrangements of the spectators, and refined the lowest. DFT tried 3 of its lowest paths, and a lower one may exist. Moves between sites, of the spectators too, are taken to be faster than the step.", "known_errors": ["Against 15 barriers of small molecules on Ru, Rh, Ir and NiAl, derived from measurements (three are those of functionals that match molecular beams, one of them RPBE), the mean absolute error was 0.41 eV (46% of the mean size) in rev-vdW-DF2, 0.50 (55%) in r²SCAN+rVV10, 0.35 (39%) in optB88-vdW and 0.16 (18%) in RPBE. On average rev-vdW-DF2 put the 7 from the gas 0.56 eV (77%) too low, the 5 splittings on the surface 0.29 eV (31%) too low and the 3 recombinations 0.28 eV (22%) too high. In rev-vdW-DF2, 29 differences between them of over 0.2 eV (0.87 on average) were 58% off, and 86% had the right sign. So rev-vdW-DF2 missed our pass mark (0.2 eV and 25%, with differences under 50% off and 85% right in sign). RPBE met it. Trends between faces are barely tested. No measured case had a halogen, a precursor or a large ligand, or was on Mo or a silicide.", "That check is of clean faces. Among spectators only two values were checked, water's binding among O on Ru and CO's barrier to burning among O on Rh (with 0.44 of a layer, against the measured 0.5), and the mean absolute error was 0.18 eV (20% of the mean size) in rev-vdW-DF2, 0.33 (37%) in r²SCAN+rVV10, 0.18 (21%) in optB88-vdW and 0.27 (30%) in RPBE. These are too few for a pass.", "A lower arrangement may exist. A fragment that is no step's reactant has seldom had such a start.", "Of 161 random states and tops on covered faces, a search twice as long from another seed found one lower by over 0.1 eV for 29 (18%), by 1.12 eV at most, and only a higher one for 25. It found one for 1 of the 2 that had none.", "In 14 random cases with no spin in the narrower cells, VASP's r²SCAN+rVV10 gave the saddles' heights over their two ends within 0.008 eV of this program's on average (1.0% of their mean size), and 0.04 eV at worst."], "outcome": "The top is a saddle that was converged on DFT's forces, with a negative curvature along its mode. DFT relaxations from its two sides gave the structures before and after it. Those could stop at 0.05 eV/Å, so either may be a shelf and no true minimum.", "top_above_the_reactants_eV": {"covered": {"r²SCAN+rVV10": 1.87, "optB88-vdW": 1.82, "RPBE": 1.61}, "clean": {"rev-vdW-DF2": 0.3, "r²SCAN+rVV10": 0.37, "optB88-vdW": 0.32, "RPBE": 0.43}}, "in_rev-vdW-DF2": {"apart": {"CH3OH*": "O to 2 Mo", "CH3O*": "O to 2 Mo", "H*": "H to 2 Mo"}, "along_the_path": {"before": {"eV_against_the_top_on_the_structures_mesh": -0.92, "parting_O5–H6_Å": 0.98, "bonded": "O to 2 Mo"}, "top": {"eV_against_the_top_on_the_structures_mesh": 0.0, "parting_O5–H6_Å": 1.29, "bonded": "O to 2 Mo; H to 1 Mo"}, "after": {"eV_against_the_top_on_the_structures_mesh": -1.82, "parting_O5–H6_Å": 2.86, "bonded": "O to 2 Mo; H to 2 Mo"}}, "at_the_top": {"bonds_to_the_slab_Å": {"O5–Mo(s)": [2.15, 2.16], "H6–Mo(s)": [2.05]}, "own_bonds_Å": {"C1–H2": 1.1, "C1–H3": 1.1, "C1–H4": 1.1, "C1–O5": 1.45}, "bader_charge_e": -0.23, "bader_charges_e": {"C1": 0.43, "H2": 0.06, "H3": 0.07, "H4": 0.07, "O5": -1.03, "H6": 0.17}, "work_function_eV": {"the_layer_alone": 6.05, "with_it": 5.63}, "wavenumbers_cm-1": "1497i 75 92 116 221 353 415 919 961 1119 1133 1246 1405 1423 1431 2963 3055 3061", "to_the_nearest_spectators_Å": ["H6–O(l) 2.13", "O5–O(l) 2.66", "O5–O(l) 2.81"], "structure_Å": "C1 0.00 0.00 2.67; H2 -0.54 -0.78 3.22; H3 1.08 -0.04 2.87; H4 -0.42 0.99 2.88; O5 -0.19 -0.26 1.25; H6 0.04 0.68 0.40; Mo(s) -1.83 0.01 -0.10; Mo(s) 0.33 -1.83 -0.14; O(l) 1.79 -0.23 -0.40; O(l) -2.39 1.22 1.23; O(l) 1.53 -2.49 1.25"}}, "doubts": ["The barrier to getting through the layer from the gas has no estimate here, and may be what limits this step."], "run_times": ["a search for a fragment's layers with the learned potential PET-MAD (92 atoms): 1,956 s on 16 vCPUs (AMD EPYC).", "anneals by molecular dynamics, and relaxations with a learned potential, and not DFT (81 atoms): 141 s on one shared H100.", "relaxations with a learned potential, and not DFT (81 atoms): 2 s on one shared H100.", "rev-vdW-DF2 relaxation of a slab in our DFT code, 5 runs (81 atoms): 82 to 190 s each on 16 vCPUs (AMD EPYC, Intel Xeon).", "rev-vdW-DF2 single point on a slab in our DFT code, with a search for lower electronic states, 3 runs (81 to 87 atoms): 31 to 1,526 s each on 16 vCPUs (AMD EPYC, Intel Xeon).", "a search for a fragment's poses with the learned potential PET-MAD (72 atoms): 202 s on 16 vCPUs (Intel Xeon).", "a search for a step's saddles with the learned potential PET-MAD, 2 runs (72 to 87 atoms): 659 to 1,815 s each on 16 vCPUs (Intel Xeon).", "a search for a fragment's poses among spectators with the learned potential PET-MAD (87 atoms): 704 s on 16 vCPUs (Intel Xeon).", "rev-vdW-DF2 search for a saddle and its ends in our DFT code, with the learned potential PET-MAD choosing the steps (87 atoms): 888 s on 16 vCPUs (AMD EPYC).", "r²SCAN+rVV10 single point on a slab in our DFT code, with a search for lower electronic states, 2 runs (81 to 87 atoms): 199 to 339 s each on 16 vCPUs (AMD EPYC, Intel Xeon).", "optB88-vdW single point on a slab in our DFT code, with a search for lower electronic states, 2 runs (81 to 87 atoms): 76 to 90 s each on 16 vCPUs (AMD EPYC, Intel Xeon).", "RPBE single point on a slab in our DFT code, with a search for lower electronic states, 2 runs (81 to 87 atoms): 53 to 124 s each on 16 vCPUs (AMD EPYC, Intel Xeon).", "rev-vdW-DF2 force constants of an adsorbate by finite differences in our DFT code (87 atoms): 611 s on 16 vCPUs (AMD EPYC)."]}